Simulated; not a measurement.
{"formula": "BaSnSb2", "space_group": "I4/mcm", "property": "band gap", "method": {"name": "HSE06, without phonons or spin–orbit coupling, but for the values that name the coupling", "program": "dft", "known_error": "In our tests HSE06 closed several narrow gaps, of up to 0.3 eV, and an optical one of 0.75 eV. A zero can also be false where the real crystal has a lower symmetry."}, "structure": {"cell": {"a": 8.455, "c": 7.487}, "sites": [["Ba", "4a", 0, 0, 0.25], ["Sn", "4b", 0, 0.5, 0.25], ["Sb", "8h", 0.1828, 0.6828, 0]], "relaxed_in": "r²SCAN+rVV10", "starting_structure": "a calculated one from the Alexandria database"}, "values": {"band_gap_eV": 0.0, "band_gap_with_spin_orbit_eV": 0.0}, "ground_state": {"method": "r²SCAN+rVV10", "program": "dft", "energy_above_hull_meV_per_atom": 7, "band_gap_eV": 0.0, "band_gap_with_spin_orbit_eV": 0.0, "magnetic_order": "none"}, "notes_on_the_results": {"notes": ["The valence and conduction bands overlap, by at least 0.39 eV.", "When HSE06 is made self-consistent with spin–orbit coupling, any gap is still under 0.05 eV."]}, "run_times": {"this_property": ["HSE06 single point with band energies (8 atoms, 4×4×4 k-mesh, bands at 2 k-points): 22 s on 16 vCPUs (AMD EPYC).", "HSE06+SOC single point with band energies (8 atoms, 4×4×4 k-mesh, bands at 1 k-point): 74 s on 32 vCPUs (AMD EPYC).", "Together these used 45 vCPU-minutes."]}}